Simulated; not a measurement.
{"formula": "Ca2Ag2Al", "space_group": "Immm", "property": "electric field gradients and quadrupole couplings", "method": {"name": "r²SCAN", "program": "dft", "known_error": "In our tests on 74 crystals, 83 quadrupole couplings of various elements lay typically 10% from the measured ones, and within 25% four times in five, though small ones can be far off."}, "notes": ["The gradients are for atoms at rest. Vzz is the tensor's principal value of largest size. A coupling is the size of eQVzz/h, for the isotope's tabulated quadrupole moment Q (Stone, IAEA, INDC(NDS)-0833, 2021)."], "caution": "Some of these results are doubtful; see the notes after them.", "structure": {"cell": {"a": 4.466, "b": 5.848, "c": 9.167}, "sites": [["Ca", "4i", 0, 0, 0.3023], ["Ag", "4g", 0, 0.2574, 0], ["Al", "2b", 0, 0.5, 0.5]], "relaxed_in": "r²SCAN", "starting_structure": "a calculated one from the Alexandria database"}, "values": {"sites": {"Ca": {"Vzz_1e21_V_per_m2": -0.89, "asymmetry": 0.92, "isotope": "43Ca", "quadrupole_coupling_size_MHz": 0.881, "highest_NQR_line_MHz": 0.172}, "Ag": {"Vzz_1e21_V_per_m2": 12.7, "asymmetry": 0.23}, "Al": {"Vzz_1e21_V_per_m2": 0.97, "asymmetry": 0.32, "Vzz_axis": "along c", "isotope": "27Al", "quadrupole_coupling_size_MHz": 3.44, "highest_NQR_line_MHz": 1.01}}}, "ground_state": {"method": "r²SCAN", "program": "dft", "energy_above_hull_meV_per_atom": 0, "magnetic_order": "none"}, "notes_on_the_results": {"notes": ["By Löwdin's projections, Al's p orbital along the axis of Vzz holds 1.05 electrons, and the two across it 0.97 each on average. These counts move charge from anions to cations, so they compare only between sites with like neighbours, and to about 0.03 electron. In our tests an imbalance of under 0.2 electron followed the gradient poorly.", "At Ca and Ag, a coarser mesh of k-points may change the gradient by up to a quarter, or by 0.04 × 10²¹ V/m² where it is small.", "Where the asymmetry is near 1, Vzz's sign and axis say little."]}, "run_times": {"this_property": ["r²SCAN single point with electric field gradients (5 atoms, 3,645 k-points): 10 s on 16 vCPUs (AMD EPYC).", "r²SCAN single point with electric field gradients (5 atoms, 1,568 k-points): 16 s on 4 vCPUs (AMD EPYC).", "r²SCAN single point (5 atoms, 784 k-points): 15 s on 4 vCPUs (AMD EPYC).", "Together these used 4.7 vCPU-minutes."]}}